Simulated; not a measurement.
{"formula": "YPdIn2", "space_group": "Cmcm", "property": "orbital make-up of the electronic states", "method": {"name": "r²SCAN, with Löwdin's projections of the states", "program": "our DFT code", "known_error": "In our tests on 61 crystals, our DFT code and VASP agreed within 0.05 eV on a centre and 1 point on a share nine times in ten, but another choice of orbitals often changes a share by 10 to 60% of itself, and typically moves a centre by 0.1 eV, or by 0.3 for an early metal's d and 0.7 for a metal's p."}, "notes": ["Our DFT code projects the states on free atoms' orbitals, made orthogonal by Löwdin's method, and our own script averages over energy, so counts and shares are approximate.", "A shell's centre is the mean energy of the middle 80% of its filled states, over all its element's atoms, and its marks are the means around their 10% and 90% points. Its count includes its share of the bonds, so a formally empty shell has one too.", "Energies are from the Fermi level, and states are counted down to −12 eV, or −17 for Y 4d, In 5s and In 5p. A shell may have gaps between its marks, so its centre is a mean and needn't be a level. Weight in a distant band can pull a mark far out, and the centre too.", "Densities of states are of both spins, and are converged to about 5%, except beside narrow peaks and in dips. Those at the Fermi level are averaged over about 0.1 eV, so beside a steep edge they take in its tail.", "The rest of the states lies in shells that aren't named, such as most elements' outer s, or in no orbital, as between the atoms. Most metals' empty p shells aren't projected on, so their neighbours' counts and shares take in part of that weight.", "The d shell of Y is wide enough to take in part of the neighbours' states, so its weight in the filled states and at the Fermi level can be too high.", "These states are calculated without spin–orbit coupling, which would split In 5p."], "structure": {"cell": {"a": 4.507, "b": 10.574, "c": 7.388}, "sites": [["Y", "4c", 0, 0.0746, 0.25], ["Pd", "4c", 0, 0.792, 0.25], ["In", "8f", 0, 0.3625, 0.0492]], "relaxed_in": "r²SCAN", "starting_structure": "a calculated one from the Alexandria database"}, "values": {"filled_shells": {"Y 4d": {"electrons_per_atom": 2.0, "centre_eV": -2.2, "lower_mark_eV": -6.1, "upper_mark_eV": -0.2}, "Pd 4d": {"electrons_per_atom": 9.3, "centre_eV": -3.36, "lower_mark_eV": -4.4, "upper_mark_eV": -2.2}, "In 5s": {"electrons_per_atom": 1.1, "centre_eV": -6.03, "lower_mark_eV": -8.2, "upper_mark_eV": -1.9}, "In 5p": {"electrons_per_atom": 2.2, "centre_eV": -2.76, "lower_mark_eV": -6.5, "upper_mark_eV": -0.5}}, "states_at_the_fermi_level_per_eV_per_atom": 0.4, "mean_states_per_eV_per_atom_in_ranges_from_the_fermi_level": {"−1.5 to 0 eV": 0.55, "−0.3 to 0 eV": 0.5, "0 to 0.3 eV": 0.32, "0 to 1.5 eV": 0.41}, "shares_at_the_fermi_level_percent": {"Y 4d": 47, "In 5p": 35, "Pd 4d": 8, "In 5s": 4, "the rest": 7}, "states_at_the_fermi_level_per_eV_per_atom_of_its_element": {"Y 4d": 0.74, "Pd 4d": 0.12, "In 5s": 0.03, "In 5p": 0.28}}, "ground_state": {"method": "r²SCAN", "program": "our DFT code", "energy_above_hull_meV_per_atom": 8, "magnetic_order": "none"}, "notes_on_the_results": {"notes": ["Within 1.5 eV of the Fermi level the density of states, per eV and atom and averaged over about 0.1 eV, is highest (0.61) at −1.25 eV. Within 1.5 eV of the Fermi level it is lowest (0.24) at +0.55 eV.", "The remaining notes are on the crystal's structure and ground state.", "The crystal lies 8 meV per atom above another structure of this formula, one built by analogy with a form of TbPdIn₂, in space group I4mm."]}, "run_times": {"this_property": ["Our DFT code, r²SCAN single point with density of states (8 atoms, 405 k-points, 2,304-point k-mesh for the density of states): 27 s on 16 vCPUs (AMD EPYC)."]}}